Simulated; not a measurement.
{"title": "Si₂H₆(g) + Cl* → SiH₃* + SiH₃Cl(g), at a surface Ge atom next to Si on Cl-covered Si(001)-2×1", "sort": "exchange with a surface group", "process": "epitaxy on Si from the vapour, or its doping, pretreatment or contamination", "equation": "Si₂H₆(g) + Cl* → SiH₃* + SiH₃Cl(g)", "surface": "Cl-covered Si(001)-2×1: rows of dimers, eight to a cell. Each dangling bond bears Cl. The site is the two atoms of one dimer (Ge and Si), which each bear Cl. The step takes place at the first of those two atoms. In the equation, * marks a group on the surface.", "molecules": ["disilane"], "series": [{"series": "exchange with a surface group, as the reaction changes (crystal: Si; face: (001)-2×1; cover of the other sites: Cl; at a surface Ge atom next to Si)", "what_changes": "the reaction", "here": "Si₂H₆(g) + Cl* → SiH₃* + SiH₃Cl(g)"}, {"series": "exchange with a surface group, as the site's atoms change (reaction: Si₂H₆(g) + Cl* → SiH₃* + SiH₃Cl(g); crystal: Si; face: (001)-2×1; cover of the other sites: Cl)", "what_changes": "the site's atoms", "here": "at a surface Ge atom next to Si"}], "method": {"slab": "The slab has 7 atomic layers, and was built at the bulk's r²SCAN+rVV10 lattice constants. Its lowest two layers are held, as is the underside's ending of H. The top's reconstruction and cover were chosen, and weren't tested against others. For this record DFT relaxed all but the 64 held atoms of the slab's 160 (GeSi₁₁₁H₃₂Cl₁₆), in a periodic cell of 15.37 by 15.37 Å at 90° (2.36 nm²) that is 27.5 Å high.", "dft": "Plane-wave PAW DFT in our DFT code, with a cutoff of 510 eV (around which the plane waves fade out), the single k-point (0.25, 0.25), Gaussian smearing of 0.02 eV and a dipole correction. Each gas is one molecule in a box, at the same cutoff. Structures were converged on r²SCAN+rVV10's own forces, to 0.03 eV/Å unless a doubt says otherwise, by our optimiser, in which a learned potential only chooses the next point. Each energy is then a single point with a search for lower electronic states, magnetic ones included. The values in HSE06-D3(BJ), rev-vdW-DF2, RPBE and ωB97M-V are such single points on r²SCAN+rVV10's structures, and not those methods' own minima or saddles. RPBE has no dispersion term, so can put a state that dispersion binds, as it does a large adsorbed molecule, far too high.", "search": "Paths were searched with the potential PET-MAD (PET-MAD-S 1.6, learned from r²SCAN without spin), with D3(BJ) added. From 1 choice of reacting atoms it relaxed 127 poses with the bonds half made, tried to climb from 10 of them to saddles, and drove the bonds from 10 other starts, and found 12 paths, repeats included. One of the lowest paths was then tried in DFT. Each saddle has a negative curvature in DFT, and was followed down on both sides. A lower path, or another reaction altogether, may exist. Any barrier between the gas and the path's start wasn't searched for in DFT.", "zero_point_terms": "They are harmonic, from the vibrations of 13 atoms at and around the reacting bonds, with all the others held. Each is for r²SCAN+rVV10's own states, and needn't suit a method whose value is between others.", "warnings": "The optimiser's points go through the program's interface for dynamics, which can warn of a trajectory's energy whenever the search jumps to an unrelated structure. A real change of electronic state at a given structure shows against its single point, and is then listed as a doubt."}, "known_errors": ["This sort of step hasn't been checked against measurements. Where 17 of our saddles' energies from the gas were set against experiments, mostly for small molecules on silicon and metals, r²SCAN+rVV10 was off by 0.38 eV on average (70% of their mean size), and too low in 16. On the same structures the error was 0.30 eV (55%) in rev-vdW-DF2, 0.28 eV (51%) in RPBE.", "In 94 random steps of this kind, a second search with two to four times the tries found a path more than 0.1 eV lower, or one with no barrier, in 6, where barriers averaged 1.0 eV. Six slower ones hadn't ended, and neither search can find a mechanism that wasn't among its routes.", "On our structures, mostly of non-metals, VASP's single points repeated 133 of r²SCAN+rVV10's barriers to 0.008 eV on average (1% of their mean size), and 159 reaction energies to 0.012 eV (1%). A finer k-mesh moved such values by under 0.01 eV on average (under 1%), and by 0.17 eV at most.", "Energies are electronic ones, extrapolated to no smearing, with no zero-point, thermal or entropy terms and no spin–orbit coupling. They hold for this slab and coverage, and the slab's size wasn't varied for this case."], "doubts": ["Some of these results are doubtful; see the notes after them."], "reacting_bonds": {"site_and_mechanism": "the two bonds swap partners", "bonds_to_form": ["Si161–Ge11", "Si162–Cl159"], "bonds_to_break": ["Si161–Si162", "Ge11–Cl159"]}, "outcome": "Two saddles were found on the path.", "values": [{"quantity": "barrier", "definition": "The energy of saddle 2 less that of the adsorbed complex. It's the path's largest rise from a minimum to a later saddle. The path itself starts 0.03 eV above the latter, and no barrier between those two was calculated.", "eV": {"r²SCAN+rVV10": 2.12, "HSE06-D3(BJ)": 2.12, "rev-vdW-DF2": 2.02, "RPBE": 2.93, "ωB97M-V": 2.19}, "agreement": "The slab's 4 methods with dispersion span 0.17 eV, or 8% of r²SCAN+rVV10's value.", "zero_point_term_to_add_eV": {"r²SCAN+rVV10": -0.01}}, {"quantity": "saddle's energy from the gas", "definition": "The energy of saddle 2 less that of the reactants apart. It's negative where the saddle lies below the gas's level.", "eV": {"r²SCAN+rVV10": 1.89, "HSE06-D3(BJ)": 1.81, "rev-vdW-DF2": 1.8, "RPBE": 3.09, "ωB97M-V": 1.91}, "agreement": "The slab's 4 methods with dispersion agree on the sign, and span 0.11 eV, or 6% of r²SCAN+rVV10's value. RPBE, without dispersion, has the same sign as r²SCAN+rVV10.", "zero_point_term_to_add_eV": {"r²SCAN+rVV10": 0.01}}, {"quantity": "reverse barrier", "definition": "The energy of saddle 2 less that of the path's end. It's the largest such rise on the way back from the path's end.", "eV": {"r²SCAN+rVV10": 2.45, "HSE06-D3(BJ)": 2.48, "rev-vdW-DF2": 2.28, "RPBE": 2.37, "ωB97M-V": 2.75}, "agreement": "The slab's 4 methods with dispersion span 0.47 eV, or 19% of r²SCAN+rVV10's value.", "zero_point_term_to_add_eV": {"r²SCAN+rVV10": -0.08}}, {"quantity": "largest rise", "definition": "Each method's own largest rise from one state to a later one, between the reactants and the products, among the states that it calculated. In r²SCAN+rVV10 it's from the adsorbed complex to saddle 2.", "eV": {"r²SCAN+rVV10": 2.12, "HSE06-D3(BJ)": 2.12, "rev-vdW-DF2": 2.02, "RPBE": 3.09, "ωB97M-V": 2.19}, "agreement": "The slab's 4 methods with dispersion span 0.17 eV, or 8% of r²SCAN+rVV10's value.", "zero_point_term_to_add_eV": {"r²SCAN+rVV10": -0.01}}, {"quantity": "adsorption energy", "definition": "The energy of the adsorbed complex less that of the reactants apart. It's negative where the gas binds, before it reacts. Only places near the reacting sites were searched.", "eV": {"r²SCAN+rVV10": -0.23, "HSE06-D3(BJ)": -0.31, "rev-vdW-DF2": -0.23, "RPBE": 0.16, "ωB97M-V": -0.28}, "agreement": "The slab's 4 methods with dispersion agree on the sign, and span 0.08 eV, or 35% of r²SCAN+rVV10's value. RPBE, without dispersion, has the opposite sign to r²SCAN+rVV10.", "zero_point_term_to_add_eV": {"r²SCAN+rVV10": 0.02}}, {"quantity": "reaction energy", "definition": "The energy of the products apart less that of the reactants apart. It's negative where the step releases energy. The surface after was relaxed from this path's end, and may not be in its lowest form.", "eV": {"r²SCAN+rVV10": -0.68, "HSE06-D3(BJ)": -0.73, "rev-vdW-DF2": -0.66, "RPBE": -0.46, "ωB97M-V": -0.8}, "agreement": "The slab's 4 methods with dispersion agree on the sign, and span 0.14 eV, or 21% of r²SCAN+rVV10's value. RPBE, without dispersion, has the same sign as r²SCAN+rVV10.", "zero_point_term_to_add_eV": {"r²SCAN+rVV10": 0.04}}, {"quantity": "reaction energy before anything leaves", "definition": "The energy of the path's end less that of the reactants apart.", "eV": {"r²SCAN+rVV10": -0.56, "HSE06-D3(BJ)": -0.67, "rev-vdW-DF2": -0.48, "RPBE": 0.72, "ωB97M-V": -0.84}, "agreement": "The slab's 4 methods with dispersion agree on the sign, and span 0.36 eV, or 64% of r²SCAN+rVV10's value. RPBE, without dispersion, has the opposite sign to r²SCAN+rVV10.", "zero_point_term_to_add_eV": {"r²SCAN+rVV10": 0.09}}, {"quantity": "desorption energy of what leaves", "definition": "The energy of the products apart less that of the path's end. It includes the surface's relaxation afterwards, and no barrier to it was searched for.", "eV": {"r²SCAN+rVV10": -0.12, "HSE06-D3(BJ)": -0.06, "rev-vdW-DF2": -0.17, "RPBE": -1.18, "ωB97M-V": 0.04}, "agreement": "The slab's 4 methods with dispersion disagree on the sign, and span 0.21 eV, or 175% of r²SCAN+rVV10's value. RPBE, without dispersion, has the same sign as r²SCAN+rVV10.", "zero_point_term_to_add_eV": {"r²SCAN+rVV10": -0.05}}], "rate_constants": {"about": "log₁₀ of rates in s⁻¹ over one saddle at one site, by harmonic transition-state theory. Each takes its method's energies, and r²SCAN+rVV10's quantum vibrations of the atoms that the zero-point terms cover, with those under 50 cm⁻¹ raised to that. The spread is that of the methods with dispersion. It isn't the whole error, since tunnelling, other paths, anharmonic motion and the other atoms' entropy are left out. None is given where a barrier is too low for the theory, or from a molecule that the method binds by under 3kT. They haven't been checked against measurements, and aren't rates of growth or etching.", "tables": [{"of": "From the gas over saddle 2. It's for a free site and an ideal gas at 1 Torr, and holds while adsorbed molecules mostly desorb again. None is given where they would mostly fill the site.", "rates": [{"celsius": 400, "log10_per_second": {"r²SCAN+rVV10": -13.3, "HSE06-D3(BJ)": -12.7, "rev-vdW-DF2": -12.6, "RPBE": -22.3, "ωB97M-V": -13.5}, "spread_in_decades": 0.9}, {"celsius": 600, "log10_per_second": {"r²SCAN+rVV10": -9.9, "HSE06-D3(BJ)": -9.4, "rev-vdW-DF2": -9.4, "RPBE": -16.8, "ωB97M-V": -10.0}, "spread_in_decades": 0.6}, {"celsius": 800, "log10_per_second": {"r²SCAN+rVV10": -7.7, "HSE06-D3(BJ)": -7.3, "rev-vdW-DF2": -7.3, "RPBE": -13.4, "ωB97M-V": -7.8}, "spread_in_decades": 0.5}, {"celsius": 1000, "log10_per_second": {"r²SCAN+rVV10": -6.2, "HSE06-D3(BJ)": -5.9, "rev-vdW-DF2": -5.8, "RPBE": -11.0, "ωB97M-V": -6.3}, "spread_in_decades": 0.5}]}, {"of": "From the adsorbed complex over saddle 2. The molecule can desorb instead, so this doesn't rank gases by how readily they react.", "rates": [{"celsius": 400, "log10_per_second": {"r²SCAN+rVV10": -4.9, "HSE06-D3(BJ)": -4.9, "rev-vdW-DF2": -4.2, "RPBE": null, "ωB97M-V": -5.5}, "spread_in_decades": 1.3}, {"celsius": 600, "log10_per_second": {"r²SCAN+rVV10": null, "HSE06-D3(BJ)": -1.3, "rev-vdW-DF2": null, "RPBE": null, "ωB97M-V": -1.8}}, {"celsius": 800, "log10_per_second": {"r²SCAN+rVV10": null, "HSE06-D3(BJ)": 0.9, "rev-vdW-DF2": null, "RPBE": null, "ωB97M-V": null}}]}]}, "states": {"about": "All of these are r²SCAN+rVV10's, unless a key names another method. An atom's number is its place in the cell, and a bonded neighbour is any atom within about 1.3 times the sum of the covalent radii, which at a saddle can be a mere contact. Energies count from the surface before the step, with any arriving gas far away. An imaginary wavenumber is from DFT's curvature along a direction that the optimiser's model gave, so its size is a lower limit. Stiff vibrations are the harmonic ones above 1300 cm⁻¹, of the atoms around the reacting bonds alone. Bader's charges are left out where their basins were doubtful, and on a slab with covalent bonds between like atoms, where their signs can mislead. Löwdin's are on another scale, and are too positive by the electrons that their orbitals miss, as their mean shows. A slab's gap and edges are those of the whole thin slab at its k-points, surface states and underside included, so they aren't the material's own. Those points omit Γ, so they can overstate even the slab's gap, and serve only to compare states. Where a molecule has no bound empty level, its LUMO is a state of its box. The dipole is the whole cell's, and is positive where its positive end is on top.", "in_order": [{"state": "the surface before the step", "is": "a minimum", "lengths_Å": {"Ge11–Cl159": 2.16}, "bonded_neighbours_Å": {"Ge11": "Cl159 2.16, Si23 2.40, Si27 2.40, Si12 2.46", "Cl159": "Ge11 2.16"}, "loewdin_charges_e": {"Ge11": 0.25, "Cl159": -0.22, "mean of all atoms": 0.04}, "gap_eV": {"r²SCAN+rVV10": 1.84, "HSE06-D3(BJ)": 2.31}, "band_edges_from_the_vacuum_eV": {"r²SCAN+rVV10": {"highest_filled": -6.41, "lowest_empty": -4.57}, "HSE06-D3(BJ)": {"highest_filled": -6.75, "lowest_empty": -4.44}}, "dipole_e_Å": -1.24}, {"state": "the arriving gas", "is": "a molecule of Si₂H₆", "lengths_Å": {"Si161–Si162": 2.34}, "stiff_vibrations_per_cm": [2209, 2214, 2215, 2216, 2224, 2225], "bonded_neighbours_Å": {"Si161": "H166 1.48, H167 1.48, H168 1.48, Si162 2.34", "Si162": "H165 1.48, H164 1.48, H163 1.48, Si161 2.34"}, "loewdin_charges_e": {"Si161": 0.4, "Si162": 0.4, "mean of all atoms": 0.05}, "homo_lumo_gap_eV": {"r²SCAN+rVV10": 7.19, "HSE06-D3(BJ)": 7.45}}, {"state": "the adsorbed complex", "is": "a minimum off the path, the lowest that was found with the gas whole, which may lie at another site", "energy_eV": -0.23, "lengths_Å": {"Si161–Si162": 2.34, "Si162–Cl159": 3.68, "Si161–Cl160": 3.71}, "stiff_vibrations_per_cm": [2200, 2207, 2208, 2213, 2228, 2232], "bonded_neighbours_Å": {"Cl159": "Ge11 2.17", "Cl160": "Si12 2.05", "Si161": "H167 1.48, H166 1.49, H168 1.49, Si162 2.34", "Si162": "H165 1.48, H163 1.49, H164 1.49, Si161 2.34"}, "loewdin_charges_e": {"Cl159": -0.22, "Cl160": -0.18, "Si161": 0.38, "Si162": 0.38, "mean of all atoms": 0.04}, "gap_eV": {"r²SCAN+rVV10": 1.84, "HSE06-D3(BJ)": 2.31}, "dipole_e_Å": -1.3}, {"state": "the path's start", "is": "a minimum", "energy_eV": -0.19, "lengths_Å": {"Si161–Ge11": 5.54, "Si162–Cl159": 3.94, "Si161–Si162": 2.34, "Ge11–Cl159": 2.17}}, {"state": "saddle 1", "is": "a saddle", "energy_eV": 1.03, "lengths_Å": {"Si161–Ge11": 3.36, "Si162–Cl159": 4.03, "Si161–Si162": 2.34, "Ge11–Cl159": 2.85}, "angles_deg": {"Si162–Si161–Ge11": 113, "Cl159–Ge11–Si161": 66, "Si161–Si162–Cl159": 58, "Ge11–Cl159–Si162": 87}, "imaginary_wavenumber_per_cm": 110, "stiff_vibrations_per_cm": [1846, 2203, 2222, 2241, 2257, 2264], "bonded_neighbours_Å": {"Ge11": "H167 1.85, Si27 2.35, Si23 2.37, Si12 2.45", "Cl159": "Si27 2.63", "Si161": "H166 1.48, H168 1.48, H167 1.56, Si162 2.34", "Si162": "H163 1.48, H165 1.48, H164 1.49, Si161 2.34"}, "loewdin_charges_e": {"Ge11": 0.23, "Cl159": -0.46, "Si161": 0.5, "Si162": 0.42, "mean of all atoms": 0.04}, "gap_eV": {"r²SCAN+rVV10": 1.38, "HSE06-D3(BJ)": 1.86}, "dipole_e_Å": -0.81, "other_bonds_since_the_reactants": "Ge11–H167 and Si27–Cl159 formed"}, {"state": "intermediate 1", "is": "a minimum", "energy_eV": 0.91, "lengths_Å": {"Si161–Ge11": 3.37, "Si162–Cl159": 3.87, "Si161–Si162": 2.34, "Ge11–Cl159": 3.3}, "other_bonds_since_the_reactants": "Ge11–H167 and Si27–Cl159 formed"}, {"state": "saddle 2", "is": "a saddle", "energy_eV": 1.89, "lengths_Å": {"Si161–Ge11": 2.86, "Si162–Cl159": 2.27, "Si161–Si162": 2.57, "Ge11–Cl159": 3.59}, "angles_deg": {"Si162–Si161–Ge11": 120, "Cl159–Ge11–Si161": 54, "Si161–Si162–Cl159": 76, "Ge11–Cl159–Si162": 105}, "imaginary_wavenumber_per_cm": 241, "stiff_vibrations_per_cm": [1758, 2064, 2154, 2172, 2189, 2227], "bonded_neighbours_Å": {"Ge11": "H167 1.77, Si27 2.38, Si23 2.39, Si12 2.43, Si161 2.86", "Cl159": "Si162 2.27", "Si161": "H166 1.49, H168 1.50, H167 1.57, Si162 2.57, Ge11 2.86", "Si162": "H165 1.48, H163 1.49, H164 1.50, Cl159 2.27, Si161 2.57"}, "loewdin_charges_e": {"Ge11": 0.1, "Cl159": -0.34, "Si161": 0.36, "Si162": 0.6, "mean of all atoms": 0.04}, "gap_eV": {"r²SCAN+rVV10": 1.49, "HSE06-D3(BJ)": 1.91}, "dipole_e_Å": -1.07, "other_bonds_since_the_reactants": "Ge11–H167 formed"}, {"state": "the path's end", "is": "a minimum", "energy_eV": -0.56, "lengths_Å": {"Si161–Ge11": 2.39, "Si162–Cl159": 2.08, "Si161–Si162": 3.96, "Ge11–Cl159": 3.62}, "stiff_vibrations_per_cm": [2224, 2241, 2252, 2255, 2271, 2284], "bonded_neighbours_Å": {"Ge11": "Si161 2.39, Si23 2.40, Si27 2.41, Si12 2.45", "Cl159": "Si162 2.08", "Si161": "H166 1.48, H168 1.48, H167 1.48, Ge11 2.39", "Si162": "H163 1.47, H165 1.47, H164 1.48, Cl159 2.08"}, "loewdin_charges_e": {"Ge11": -0.1, "Cl159": -0.25, "Si161": 0.46, "Si162": 0.76, "mean of all atoms": 0.04}, "gap_eV": {"r²SCAN+rVV10": 1.85, "HSE06-D3(BJ)": 2.32}, "dipole_e_Å": -0.8}, {"state": "the surface after the step", "is": "a minimum", "lengths_Å": {"Si161–Ge11": 2.39}, "stiff_vibrations_per_cm": [2234, 2253, 2262], "bonded_neighbours_Å": {"Ge11": "Si161 2.39, Si23 2.41, Si27 2.41, Si12 2.46", "Si161": "H166 1.48, H168 1.48, H167 1.48, Ge11 2.39"}, "loewdin_charges_e": {"Ge11": -0.11, "Si161": 0.47, "mean of all atoms": 0.04}, "gap_eV": {"r²SCAN+rVV10": 1.85, "HSE06-D3(BJ)": 2.31}, "band_edges_from_the_vacuum_eV": {"r²SCAN+rVV10": {"highest_filled": -6.26, "lowest_empty": -4.41}, "HSE06-D3(BJ)": {"highest_filled": -6.59, "lowest_empty": -4.28}}, "dipole_e_Å": -1.03}, {"state": "the leaving gas", "is": "a molecule of SiH₃Cl", "lengths_Å": {"Si162–Cl159": 2.05}, "stiff_vibrations_per_cm": [2246, 2257, 2257], "bonded_neighbours_Å": {"Cl159": "Si162 2.05", "Si162": "H165 1.48, H164 1.48, H163 1.48, Cl159 2.05"}, "loewdin_charges_e": {"Cl159": -0.26, "Si162": 0.8, "mean of all atoms": 0.06}, "homo_lumo_gap_eV": {"r²SCAN+rVV10": 7.31, "HSE06-D3(BJ)": 7.88}}]}, "structures": {"about": "Positions in Å of the reacting groups and the atoms that hold them, with the vacuum along +z. The slab is periodic in its plane, so two bonded atoms may be printed a cell apart. The minima and saddles are r²SCAN+rVV10's.", "the path's start": "Ge11 8.41 7.69 14.98; Si12 10.87 7.69 14.99; Si23 7.77 5.73 13.76; Si27 7.77 9.65 13.76; Cl159 7.66 7.70 17.01; Si161 9.45 6.17 20.20; Si162 9.39 8.49 20.46; H163 8.18 9.07 19.83; H164 9.37 8.83 21.91; H165 10.59 9.12 19.86; H166 8.17 5.57 20.66; H167 9.68 5.78 18.79; H168 10.55 5.61 21.04", "saddle 1": "Ge11 8.49 7.66 14.85; Si12 10.94 7.68 14.97; Si23 7.75 5.69 13.76; Si27 7.68 9.64 13.88; Cl159 6.13 8.89 15.86; Si161 7.96 7.13 18.13; Si162 8.04 9.08 19.41; H163 6.82 9.89 19.22; H164 8.12 8.60 20.81; H165 9.26 9.85 19.08; H166 6.62 6.54 17.93; H167 8.48 7.42 16.69; H168 8.93 6.11 18.60", "saddle 2": "Ge11 8.50 7.68 14.92; Si12 10.93 7.68 14.96; Si23 7.77 5.71 13.78; Si27 7.78 9.66 13.83; Cl159 5.76 9.50 16.36; Si161 7.41 7.29 17.54; Si162 5.91 9.08 18.59; H163 4.69 9.93 18.77; H164 5.51 7.90 19.43; H165 7.03 9.82 19.21; H166 6.53 6.49 16.65; H167 8.21 8.24 16.57; H168 8.48 6.36 18.02", "the path's end": "Ge11 8.44 7.65 15.12; Si12 10.88 7.69 14.94; Si23 7.80 5.76 13.77; Si27 7.80 9.61 13.89; Cl159 5.81 9.52 16.76; Si161 8.16 7.32 17.47; Si162 5.41 9.85 18.77; H163 3.98 9.61 19.01; H164 6.24 8.90 19.53; H165 5.79 11.24 19.08; H166 6.80 6.85 17.80; H167 8.48 8.59 18.15; H168 9.16 6.29 17.83"}, "notes_on_the_results": {"doubts": ["The products apart lie below the path's end, so the surface or the molecule has rearranged, and the desorption energy is no plain binding energy."]}, "run_times": ["relaxations with the learned potential PET-MAD and D3(BJ) (160 atoms): 21 s on 8 vCPUs (Intel Xeon).", "search for the step's paths with the learned potential PET-MAD and D3(BJ) (168 atoms): 7,962 s on 16 vCPUs (AMD EPYC).", "r²SCAN+rVV10 relaxation in our DFT code, with the learned potential PET-MAD choosing the steps, 4 runs (160 to 168 atoms): 72 to 168 s each on 16 vCPUs (AMD EPYC, Intel Xeon).", "r²SCAN+rVV10 single point in our DFT code, with a search for lower electronic states, 9 runs (160 to 168 atoms): 97 to 274 s each on 16 vCPUs (AMD EPYC, Intel Xeon).", "r²SCAN+rVV10 relaxation of a molecule in our DFT code, with the learned potential PET-MAD choosing the steps, 2 runs (5 to 8 atoms): 16 to 29 s each on 8 vCPUs (AMD EPYC).", "r²SCAN+rVV10 single point of a molecule in our DFT code, with a search for lower electronic states, 2 runs (5 to 8 atoms): 25 to 29 s each on 8 vCPUs (AMD EPYC).", "r²SCAN+rVV10 search for saddles and their ends in our DFT code, with the learned potential PET-MAD choosing the steps (168 atoms): 2,261 s on 16 vCPUs (AMD EPYC).", "rev-vdW-DF2 single point of a molecule in our DFT code, with a search for lower electronic states, 2 runs (5 to 8 atoms): 11 to 22 s each on 8 vCPUs (AMD EPYC).", "RPBE single point of a molecule in our DFT code, with a search for lower electronic states, 2 runs (5 to 8 atoms): 6 to 12 s each on 8 vCPUs (AMD EPYC, Intel Xeon).", "HSE06-D3(BJ) single point of a molecule in our DFT code, with a search for lower electronic states, 2 runs (5 to 8 atoms): 13 to 22 s each on 8 vCPUs (AMD EPYC).", "ωB97M-V single point of a molecule in our DFT code, with a search for lower electronic states, 2 runs (5 to 8 atoms): 54 to 59 s each on 8 vCPUs (AMD EPYC, Intel Xeon).", "rev-vdW-DF2 single point in our DFT code, with a search for lower electronic states (160 atoms): 65 s on 16 vCPUs (AMD EPYC).", "RPBE single point in our DFT code, with a search for lower electronic states (160 atoms): 53 s on 16 vCPUs (AMD EPYC).", "HSE06-D3(BJ) single point in our DFT code, with a search for lower electronic states (160 atoms): 21 s on one H200.", "ωB97M-V single point in our DFT code, with a search for lower electronic states (160 atoms): 74 s on one H200.", "rev-vdW-DF2 single points on 5 structures in our DFT code, with a search for lower electronic states (168 atoms): 496 s on 16 vCPUs (AMD EPYC).", "RPBE single points on 5 structures in our DFT code, with a search for lower electronic states (168 atoms): 546 s on 16 vCPUs (AMD EPYC).", "HSE06-D3(BJ) single points on 5 structures in our DFT code, with a search for lower electronic states (168 atoms): 112 s on one H200.", "ωB97M-V single points on 5 structures in our DFT code, with a search for lower electronic states (168 atoms): 381 s on one H200.", "r²SCAN+rVV10 force constants by finite differences in our DFT code, 6 runs (160 to 168 atoms): 378 to 2,301 s each on 16 vCPUs (AMD EPYC, Intel Xeon).", "r²SCAN+rVV10 force constants by finite differences in our DFT code, 2 runs (5 to 8 atoms): 80 to 128 s each on 8 vCPUs (AMD EPYC)."]}